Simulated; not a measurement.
{"formula": "BaAg2SiSe3S", "space_group": "P1", "property": "electric field gradients and quadrupole couplings", "method": {"name": "r²SCAN+rVV10", "program": "dft", "known_error": "In our tests on 74 crystals, 83 quadrupole couplings of various elements lay typically 10% from the measured ones, and within 25% four times in five, though small ones can be far off."}, "notes": ["The gradients are for atoms at rest. Vzz is the tensor's principal value of largest size. A coupling is the size of eQVzz/h, for the isotope's tabulated quadrupole moment Q (Stone, IAEA, INDC(NDS)-0833, 2021). A site's number counts its element's sites in the structure's order.", "The remaining notes are on the crystal's structure and ground state.", "r²SCAN+rVV10 puts Cu's and Ag's filled d levels too high, so such a compound's gap is typically 0.6 to 1.1 eV too narrow, and can close."], "caution": "Some of these results are doubtful; see the notes after them.", "values": {"sites": {"Ag1": {"Vzz_1e21_V_per_m2": -12.5, "asymmetry": 0.64}, "Ag2": {"Vzz_1e21_V_per_m2": -11.8, "asymmetry": 0.58}, "Ba": {"Vzz_1e21_V_per_m2": -3.55, "asymmetry": 0.44, "isotope": "137Ba", "quadrupole_coupling_size_MHz": 20.3, "highest_NQR_line_MHz": 10.4}, "Si": {"Vzz_1e21_V_per_m2": -0.92, "asymmetry": 0.71}, "Se1": {"Vzz_1e21_V_per_m2": 22.5, "asymmetry": 0.81}, "Se2": {"Vzz_1e21_V_per_m2": 22.7, "asymmetry": 0.81}, "Se3": {"Vzz_1e21_V_per_m2": 22.5, "asymmetry": 0.82}, "S": {"Vzz_1e21_V_per_m2": 9.58, "asymmetry": 0.8, "Vzz_axis": "towards a neighbouring Si", "isotope": "33S", "quadrupole_coupling_size_MHz": 16.1, "highest_NQR_line_MHz": 8.86}}}, "structure": {"cell": {"a": 6.339, "b": 6.43, "c": 6.42, "alpha": 112.78, "beta": 114.26, "gamma": 101.07}, "sites": [["Ag", "1a", 0, 0, 0], ["Ag", "1a", 0.3669, 0.3692, 0.9712], ["Ba", "1a", 0.1791, 0.6934, 0.476], ["Si", "1a", 0.6983, 0.1868, 0.4789], ["Se", "1a", 0.3526, 0.8413, 0.1019], ["Se", "1a", 0.6511, 0.5294, 0.4799], ["Se", "1a", 0.7193, 0.2191, 0.8541], ["S", "1a", 0.0312, 0.1668, 0.4844]], "relaxed_in": "r²SCAN+rVV10", "starting_structure": "a calculated one from the Open Quantum Materials Database"}, "ground_state": {"method": "r²SCAN+rVV10", "program": "dft", "energy_above_hull_meV_per_atom": 8, "magnetic_order": "none"}, "notes_on_the_results": {"notes": ["By Löwdin's projections, S's p orbital along the axis of Vzz holds 1.36 electrons, and the two across it 1.70 each on average. These counts move charge from anions to cations, so they compare only between sites with like neighbours, and to about 0.03 electron. In our tests such counts followed large changes of a gradient, but not always those of about 10%.", "Where the asymmetry is near 1, Vzz's sign and axis say little."]}, "run_times": {"this_property": ["r²SCAN+rVV10 single point with electric field gradients (8 atoms, 6×6×6 k-mesh): 20 s on 16 vCPUs (AMD EPYC).", "r²SCAN+rVV10 single point (8 atoms, 6×6×6 k-mesh): 24 s on 16 vCPUs (AMD EPYC).", "Together these used 12 vCPU-minutes."]}}